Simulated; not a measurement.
{"formula": "Rb2KAuO2", "space_group": "Pnnm", "property": "electric field gradients and quadrupole couplings", "method": {"name": "r²SCAN+rVV10", "program": "dft", "known_error": "These runs use's own PAW data, which differ from the ground state's."}, "notes": ["The gradients are for atoms at rest. Vzz is the tensor's principal value of largest size. A coupling is the size of eQVzz/h, for the isotope's tabulated quadrupole moment Q (Stone, IAEA, INDC(NDS)-0833, 2021).", "Spin–orbit coupling is left out, which can move the gradients at and beside Au. In our tests it moved some heavy elements' by next to nothing, and Bi's in Bi₂Se₃ by over half.", "The remaining notes are on the crystal's structure and ground state.", "In our tests on compounds of Rh, Ir, Pd, Pt or Au with oxygen or a halogen, the gap in r²SCAN+rVV10 was typically 30 to 50% narrower than HSE06's, which may itself be too wide.", "With spin–orbit coupling a gap in r²SCAN+rVV10 is usually too narrow, so it needn't be nearer the real one than the gap without."], "caution": "Some of these results are doubtful; see the notes after them.", "structure": {"cell": {"a": 6.027, "b": 10.958, "c": 4.225}, "sites": [["Rb", "4g", 0.3731, 0.2472, 0], ["K", "2a", 0, 0, 0], ["Au", "2c", 0, 0.5, 0], ["O", "4g", 0.2671, 0.6097, 0]], "relaxed_in": "r²SCAN+rVV10", "starting_structure": "a calculated one, made by putting other elements into a structure from the Materials Project or the Crystallography Open Database and relaxing it with the learned potential PET-OMat"}, "values": {"sites": {"Rb": {"Vzz_1e21_V_per_m2": 7.87, "asymmetry": 0.91, "isotope": "87Rb", "quadrupole_coupling_size_MHz": 25.4, "highest_NQR_line_MHz": 14.3}, "K": {"Vzz_1e21_V_per_m2": 6.79, "asymmetry": 0.36, "isotope": "39K", "quadrupole_coupling_size_MHz": 9.9, "highest_NQR_line_MHz": 5.06}, "Au": {"Vzz_1e21_V_per_m2": -56.6, "asymmetry": 0.1, "Vzz_axis": "towards a neighbouring O", "isotope": "197Au", "quadrupole_coupling_size_MHz": 749, "highest_NQR_line_MHz": 375}, "O": {"Vzz_1e21_V_per_m2": 10.6, "asymmetry": 0.15, "isotope": "17O", "quadrupole_coupling_size_MHz": 6.54, "highest_NQR_line_MHz": 1.95}}}, "ground_state": {"method": "r²SCAN+rVV10", "program": "dft", "energy_above_hull_meV_per_atom": 36, "magnetic_order": "none"}, "notes_on_the_results": {"notes": ["Among the atoms of Au, Vzz lies along 2 different directions.", "By Löwdin's projections in the DFT code, Au's d orbitals hold 9.51 electrons, and dxy + dx²−y² − (dxz + dyz)/2 − dz² is +0.45, with z along the axis of Vzz. These counts move charge from anions to cations, so they compare only between sites with like neighbours, and to about 0.03 electron. A positive imbalance makes Vzz more positive, but uneven p orbitals, which aren't counted, often outweigh it.", "The gradient at Au is less sure than the known error says. Those of linear gold(I) were 11 to 38% too small, and those of square-planar gold(III) up to 1.9 mm/s off, most of all where the measured one is near zero.", "Where the asymmetry is near 1, Vzz's sign and axis say little."]}, "run_times": {"this_property": ["r²SCAN+rVV10 single point with electric field gradients (12 atoms, 140 k-points): 30 s on 4 vCPUs (Intel Xeon).", "r²SCAN+rVV10 single point (12 atoms, 140 k-points): 39 s on 4 vCPUs (Intel Xeon).", "Together these used 4.6 vCPU-minutes."]}}